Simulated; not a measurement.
{"formula": "ZnAlON", "space_group": "Pmc2_1", "property": "surface energy and band edges", "of": {"face": "(0 1 0)", "termination": "Zn, with N at 0.22 Å beneath it as cut"}, "method": {"name": "r²SCAN on a slab, with HSE06 for the band edges that are marked so", "program": "dft", "known_error": "In our tests on ten faces, ionisation energies were on average 0.4 eV off in HSE06 and 0.8 in r²SCAN, and up to 1.1 and 1.7 too low (MgO), and seven faces' affinities 0.3 and 0.4 eV off on average, and up to 0.9 and 1.2; the surface energy is untested."}, "notes": ["The band edges are the crystal's own, and leave out the face's states in the gap.", "The cut breaks 12.5 Zn–N (1.97 Å) bonds per nm², for the two new faces together.", "The slab is bare and stoichiometric. A learned potential (PET-OMat) chose its cut and starting positions, from which r²SCAN relaxed it, with its middle held. A reconstruction may have been missed.", "The remaining notes are on the crystal's structure and ground state.", "The gap of an oxide of Zn, Cd, In or tetravalent Sn in r²SCAN is often half the real one."], "structure": {"cell": {"a": 3.146, "b": 5.514, "c": 5.084}, "sites": [["Zn", "2a", 0, 0.1504, 0], ["Al", "2b", 0.5, 0.3352, 0.4872], ["O", "2b", 0.5, 0.3609, 0.8456], ["N", "2a", 0, 0.1899, 0.3849]], "relaxed_in": "r²SCAN", "starting_structure": "a calculated one from the Open Quantum Materials Database", "slab": {"atoms": 32, "thickness_A": 22.1, "surface_cell": {"a": 3.15, "b": 5.08, "gamma": 90.0}}}, "values": {"surface_energy_J_per_m2": 1.75, "ionisation_energy_eV": 6.16, "electron_affinity_eV": 3.68, "ionisation_energy_hse06_eV": 6.7, "electron_affinity_hse06_eV": 3.26, "gap_at_face_eV": 1.78, "filled_surface_states_above_valence_top_eV": 0.43, "empty_surface_states_below_conduction_bottom_eV": 0.27, "tensile_surface_stress_averaged_over_directions_N_per_m": -0.7, "outer_atoms_move_out_from_slab_middle_A": {"Zn": -0.31}}, "ground_state": {"method": "r²SCAN", "program": "dft", "energy_above_hull_meV_per_atom": 0, "magnetic_order": "none"}, "notes_on_the_results": {"notes": ["Another cut of this face gives 1.85 J/m²."]}, "run_times": {"this_property": ["The learned potential PET-OMat, first guess at the structure, which DFT may not use (8 atoms): 7 s on 4 vCPUs (AMD EPYC).", "The learned potential PET-OMat, screening and relaxations of candidate slabs, 4 runs (at most 128 atoms): from 42 s (1 face) to 6.1 min (13 faces) on 16 vCPUs, summing to 8.6 min.", "r²SCAN relaxation in a fixed cell, 6 runs (cell with vacuum): from 11 s (24 atoms, 24 k-points, 4 steps) to 21 s (48 atoms, 12 k-points, 5 steps) on 16 vCPUs (AMD EPYC), summing to 1.7 min.", "r²SCAN single point, 13 runs: from 8 s (8 atoms, 140 k-points) to 38 s (32 atoms, 16 k-points, cell with vacuum) on 4 vCPUs (AMD EPYC), summing to 4.4 min.", "r²SCAN single point, 10 runs: from 18 s (48 atoms, 16 k-points, cell with vacuum) to 2.6 min (80 atoms, 72 k-points, cell with vacuum) on 16 vCPUs (AMD EPYC), summing to 9.1 min.", "r²SCAN single point with band energies, 3 runs (cell with vacuum): from 27 s (48 atoms, 16 k-points, bands at 22 k-points) to 29 s (32 atoms, 28 k-points, bands at 37 k-points) on 16 vCPUs (AMD EPYC), summing to 84 s.", "r²SCAN single point with band energies (8 atoms, 108 k-points, bands at 1 k-point): 6 s on 4 vCPUs (AMD EPYC).", "HSE06 single point with band energies (8 atoms, 108 k-points, bands at 4 k-points): 15 s on 16 vCPUs (AMD EPYC).", "HSE06 single point, 3 runs (cell with vacuum): from 49 s (24 atoms, 12 k-points) to 3.8 min (32 atoms, 6 k-points) on 16 vCPUs (AMD EPYC), summing to 5.4 min.", "Together these used 7.3 vCPU-hours.", "These runs were for 6 cuts of its faces together."]}}